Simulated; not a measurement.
{"formula": "ZrNb2Co9", "space_group": "R-3m", "property": "electric field gradients and quadrupole couplings", "method": {"name": "r²SCAN", "program": "dft", "known_error": "In our tests on 74 crystals, none a known magnet or with a U, 83 quadrupole couplings lay typically 10% from the measured ones, but small ones can be far off, and in four salts with nearly degenerate d orbitals Fe's Mössbauer splittings were mostly 1.6 to 3 times too large."}, "notes": ["The gradients are for atoms at rest. Vzz is the tensor's principal value of largest size. A coupling is the size of eQVzz/h, for the isotope's tabulated quadrupole moment Q (Stone, IAEA, INDC(NDS)-0833, 2021). A site's number counts its element's sites in the structure's order.", "The gradients are those of the magnetic state, whose order, uneven filling of the orbitals or slight distortion can give a site a gradient or an asymmetry that the structure's symmetry forbids. Where it makes a site's atoms differ, the largest is given. An NQR line leaves out the hyperfine field of that order, which would split it.", "The remaining notes are on the crystal's structure and ground state.", "r²SCAN puts the magnetic metals Cr, Fe and Co too low in energy beside many of their compounds, so one that has been made can seem unstable, most of all where that element is among its competing phases.", "r²SCAN can give a metal moments that are too large, or that the real one lacks, and can choose the wrong order."], "caution": "Some of these results are doubtful; see the notes after them.", "values": {"sites": {"Zr": {"Vzz_1e21_V_per_m2": 7.17, "asymmetry": 0.0, "isotope": "91Zr", "quadrupole_coupling_size_MHz": 30.5, "highest_NQR_line_MHz": 9.16}, "Nb": {"Vzz_1e21_V_per_m2": 5.4, "asymmetry": 0.0, "Vzz_axis": "along c", "isotope": "93Nb", "quadrupole_coupling_size_MHz": 41.8, "highest_NQR_line_MHz": 6.97}, "Co1": {"Vzz_1e21_V_per_m2": -3.38, "asymmetry": 0.0, "isotope": "59Co", "quadrupole_coupling_size_MHz": 34.4, "highest_NQR_line_MHz": 7.36}, "Co2": {"Vzz_1e21_V_per_m2": -2.69, "asymmetry": 0.0, "isotope": "59Co", "quadrupole_coupling_size_MHz": 27.3, "highest_NQR_line_MHz": 5.86}, "Co3": {"Vzz_1e21_V_per_m2": -4.88, "asymmetry": 0.69, "isotope": "59Co", "quadrupole_coupling_size_MHz": 49.5, "highest_NQR_line_MHz": 10.1}}}, "structure": {"cell": {"a": 4.771, "c": 23.472}, "sites": [["Zr", "3a", 0, 0, 0], ["Nb", "6c", 0, 0, 0.1437], ["Co", "3b", 0, 0, 0.5], ["Co", "6c", 0, 0, 0.3338], ["Co", "18h", 0.1655, 0.8345, 0.2491]], "relaxed_in": "r²SCAN", "starting_structure": "a calculated one from the Alexandria database"}, "ground_state": {"method": "r²SCAN", "program": "dft", "energy_above_hull_meV_per_atom": 47, "magnetic_order": "ferromagnetic"}, "notes_on_the_results": {"notes": ["By Löwdin's projections, Nb's d orbitals hold 4.47 electrons, and dxy + dx²−y² − (dxz + dyz)/2 − dz² is +0.14, with z along the axis of Vzz. These counts move charge from anions to cations, so they compare only between sites with like neighbours, and to about 0.03 electron. A positive imbalance makes Vzz more positive, but uneven p orbitals, which aren't counted, often outweigh it.", "At Zr, Co1, Co2 and Co3, a coarser mesh of k-points may change the gradient by up to a quarter, or by 0.04 × 10²¹ V/m² where it is small."]}, "run_times": {"this_property": ["r²SCAN single point with electric field gradients, 2 runs (12 atoms, spin-polarised): 56 s (784 k-points) and 2.3 min (1,323 k-points) on 16 vCPUs (Intel Xeon).", "r²SCAN single point (12 atoms, 784 k-points, spin-polarised): 30 s on 16 vCPUs (AMD EPYC).", "Together these used 59 vCPU-minutes."]}}